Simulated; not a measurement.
{"formula": "Rb3La3HfTe8", "space_group": "R-3m", "property": "electric field gradients and quadrupole couplings", "method": {"name": "r²SCAN+rVV10", "program": "dft", "known_error": "In our tests on 74 crystals, 83 quadrupole couplings of various elements lay typically 10% from the measured ones, and within 25% four times in five, though small ones can be far off."}, "notes": ["The gradients are for atoms at rest. Vzz is the tensor's principal value of largest size. A coupling is the size of eQVzz/h, for the isotope's tabulated quadrupole moment Q (Stone, IAEA, INDC(NDS)-0833, 2021). A site's number counts its element's sites in the structure's order.", "Spin–orbit coupling is left out, which can move the gradients at and beside Hf and Te. In our tests it moved some heavy elements' by next to nothing, and Bi's in Bi₂Se₃ by over half.", "The remaining notes are on the crystal's structure and ground state.", "The gap in r²SCAN+rVV10 is typically 20 to 30% too narrow, by our tests.", "With spin–orbit coupling a gap in r²SCAN+rVV10 is usually too narrow, so it needn't be nearer the real one than the gap without."], "values": {"sites": {"Rb": {"Vzz_1e21_V_per_m2": -3.21, "asymmetry": 0.02, "isotope": "87Rb", "quadrupole_coupling_size_MHz": 10.3, "highest_NQR_line_MHz": 5.17}, "La": {"Vzz_1e21_V_per_m2": 3.62, "asymmetry": 0.03, "Vzz_axis": "at 89° to its shortest bond (to Te)", "isotope": "139La", "quadrupole_coupling_size_MHz": 18.0, "highest_NQR_line_MHz": 3.87}, "Hf": {"Vzz_1e21_V_per_m2": -1.73, "asymmetry": 0.0, "isotope": "177Hf", "quadrupole_coupling_size_MHz": 141, "highest_NQR_line_MHz": 30.3}, "Te1": {"Vzz_1e21_V_per_m2": 3.34, "asymmetry": 0.0}, "Te2": {"Vzz_1e21_V_per_m2": 10.1, "asymmetry": 0.22}}}, "structure": {"cell": {"a": 9.132, "c": 25.797}, "sites": [["Rb", "9d", 0.5, 0, 0.5], ["La", "9e", 0.5, 0, 0], ["Hf", "3a", 0, 0, 0], ["Te", "6c", 0, 0, 0.2626], ["Te", "18h", 0.1525, 0.8475, 0.0654]], "relaxed_in": "r²SCAN+rVV10", "starting_structure": "a calculated one from the Alexandria database"}, "ground_state": {"method": "r²SCAN+rVV10", "program": "dft", "energy_above_hull_meV_per_atom": 45, "magnetic_order": "none"}, "notes_on_the_results": {"notes": ["Among the atoms of La, Vzz lies along 3 different directions."]}, "run_times": {"this_property": ["r²SCAN+rVV10 single point with electric field gradients (15 atoms, 4×4×4 k-mesh): 76 s on 4 vCPUs (Intel Xeon)."]}}